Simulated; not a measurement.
{"property": "formation energy and charge levels of a defect in a 2D semiconductor or insulator", "host": "monolayer PtS₂ (1T)", "formula": "PtS2", "defect": "the atoms of OH on a site of S", "symbol": "OH_S", "series": ["Groups on a site of S, in monolayer PtS₂, with what is put in changing", "Monolayers with OH on the site of an anion, with the host changing"], "method": "Plane-wave PAW DFT in our DFT code, on a free-standing monolayer that repeats only in its plane, with no symmetry and no vibrations. r²SCAN+rVV10 made 81 rough relaxations in a cell of 36 sites at one k-point, from different sites, remade bonds, random moves and net spins, and from the lowest neutral shapes among 120 relaxations in the learned potential PET-MAD and in another. r²SCAN+rVV10 relaxed the lowest few at each charge in the main cell of 75 sites at Γ, and HSE06, which has no dispersion here, relaxed the lowest few of those, and each charge's shape at the next. r²SCAN+rVV10 also tried HSE06's lowest. rev-vdW-DF2 relaxed only r²SCAN+rVV10's lowest, or failing that HSE06's. Each of these three functionals has its own lattice, which is held. Forces were brought under 0.025 eV/Å. The charges from −2 to +2 were tried. The screened hybrid is a single point on HSE06's structure. It is r²SCAN with a share of exact exchange that follows the sheet's calculated screening, from 7% at short range to 100% at long range. Spin–orbit coupling is only in the values that name it, which are single points with any moment along the normal. Each listed charge's lowest state in the main cell was tested by our DFT code's search for lower electronic states. A charged cell is corrected to a lone defect by our own form of the dielectric-slab correction (after Komsa and others, Phys. Rev. X 4, 031044), with r²SCAN+rVV10's static polarisabilities and the far atoms' potentials.", "lab_check_and_known_error": "This kind missed its lab check for levels, sites and ionisation energies, and passed it for the type of doping. The levels were measured by tunnelling in Mo and W dichalcogenides on substrates, while these sheets are free, and are themselves uncertain by 0.1 to 0.35 eV. With spin–orbit shifts added, HSE06's one-electron levels missed 21 measured depths by 0.30 eV on average (14% of the gap, against a mark of 10%), mostly by being shallower, and ordered 87% of clearly different pairs rightly. Its charge transition levels missed 12 by 0.29 eV (15%), the screened hybrid's by 0.27 (14%), and both ordered only 55% rightly. HSE06 had the measured type of doping in 24 of 26 cases, and the site, shape or spin in 10 of 14, some of them measured on thicker crystals, and two hosts' ionisation energies missed by 3% on average. Before doubtful measurements were set aside those were 25 of 29, 10 of 15 and, for three hosts, 6%. No formation energy was checked against a measurement. In r²SCAN+rVV10, and mostly in Mo and W dichalcogenides, a cell about twice as large moved formation energies and levels by 0.02 eV on average (under 1% of the mean energy or gap), though a shallow carrier's can move by 0.2. In that functional VASP repeated 49 formation energies to 0.02 eV on average (0.7% of their mean size), and 99 levels to under 0.01 eV (0.3% of the gap). In 59 cases from across this kind, a search with three times the starts found an HSE06 state that was over 0.1 eV lower (4% of a typical gap) at 10 of 195 charges, by up to 0.85 eV, though at none in a Mo or W dichalcogenide.", "definitions": "A defect counts as named while its guests stay near their sites and no other atom leaves its own by most of a bond. Other defects of the same atoms, such as swaps, weren't searched in full. Charge transition levels are thermodynamic, between the lowest shapes and spins found at each charge, and include the weakly screened energy of charging a sheet in vacuum. Of the band gaps, only the screened hybrid's and G₀W₀'s have that energy too, so a level just beyond another method's edge (a negative depth) can be inside a free sheet's gap. The screened hybrid's depths can be a few tenths of an eV too large, as its gap is mostly wider than G₀W₀'s and lacks spin–orbit coupling. A substrate or a dielectric would narrow the gap, and make donors and acceptors shallower. A carrier spreads over the cell if its mean weight on the outer half of the atoms is over 60% of that on all. A charge that is only such a carrier isn't counted, and a method that doesn't hold a charge has no value for its levels. A defect that is positive at mid-gap acts as a donor, and one that is negative as an acceptor, while a neutral one may still be a deep trap. There two charges are given where a level lies within 0.1 eV, and a neutral defect's spread carrier counts as given up. The screening length is 2π times the in-plane polarisability. One-electron levels are Kohn–Sham eigenvalues above that method's valence band, aligned by the far atoms with no charge correction. They're among the ten bands on either side of the last filled one, less those that spread over the cell. Without spin or spin–orbit coupling each holds two electrons. HSE06's solid reservoirs have r²SCAN+rVV10's cells, which are scaled to its own minimum unless they hold layers, chains or molecules. In a limit that is rich in one of the host's elements, the monolayer sets the other's, and no further compound is considered. A method in which the monolayer is unstable against its elements has no such limits. Heights count from the bent sheet, and nearest atoms are in Å from the defect's middle, with z along the normal. Moments are Hirshfeld's. A small v is a vacancy.", "notes": ["HSE06 suits metals poorly, so its formation energies that rest on metallic Pt are less sure, though the levels don't rest on that. In HSE06, r²SCAN+rVV10 and rev-vdW-DF2 that metal has a cohesion of about 4.9, 6.1 and 5.9 eV an atom.", "OH_S(0) ended with another shape in rev-vdW-DF2 than it started with.", "At the charge +2, r²SCAN+rVV10 didn't hold a further hole at the defect.", "At the charge -2, r²SCAN+rVV10 didn't hold a further electron at the defect."], "host_values": {"lattice_constants_Å": {"HSE06": [3.525], "r²SCAN+rVV10": [3.524], "rev-vdW-DF2": [3.551]}, "bonds_in_HSE06_Å": {"Pt–S": [2.38]}, "band_gap_eV": {"HSE06": 2.69, "screened hybrid": 3.16, "r²SCAN+rVV10": 2.06, "rev-vdW-DF2": 1.76, "r²SCAN+rVV10 with spin–orbit coupling": 2.02, "G₀W₀ from r²SCAN, on HSE06's structure": 3.03}, "valence_band_from_the_vacuum_eV": {"HSE06": -7.02, "screened hybrid": -7.26, "r²SCAN+rVV10": -6.68, "rev-vdW-DF2": -6.56, "r²SCAN+rVV10 with spin–orbit coupling": -6.6}, "static_screening_length_in_r²SCAN+rVV10_Å": 37.1, "carriers_trapped_by_the_perfect_sheet": {"about": "In the same cells and methods, the sheet with no defect was searched for a pair of holes or of electrons that traps itself, from joined atoms and broken bonds, and in HSE06 for a single carrier, from a few distortions. A positive depth means that they are lower trapped than in the band, and a negative one that the state is metastable. No barrier to trapping was calculated, and none of this was checked against a measurement.", "states": [{"carriers": "an electron", "structure_in_HSE06": "No bond is made or broken. The largest moment is 0.37 μB, on Pt.", "transition": "(0/-1)", "below_the_conduction_band_eV": {"HSE06": -0.29, "screened hybrid": 0.0}}, {"carriers": "a hole", "structure_in_HSE06": "No bond is made or broken. The largest moment is 0.27 μB, on S.", "transition": "(+1/0)", "above_the_valence_band_eV": {"HSE06": -0.38}}]}, "formation_energy_eV_per_formula_unit": {"HSE06": -1.43, "r²SCAN+rVV10": -1.1, "rev-vdW-DF2": -0.99}}, "formation_energy_when_neutral_eV": {"from O₂ gas, H₂ gas and α-S": {"HSE06": -0.35, "r²SCAN+rVV10": -0.54, "rev-vdW-DF2": -0.5}, "on the two limits": "They are lower bounds, since a guest's own compounds with the host's elements may form first, which can raise them by several eV.", "Pt-rich, with O from O₂ gas and H from H₂ gas": {"HSE06": -1.07, "r²SCAN+rVV10": -1.1, "rev-vdW-DF2": -1.0}, "S-rich, with O from O₂ gas and H from H₂ gas": {"HSE06": -0.35, "r²SCAN+rVV10": -0.54, "rev-vdW-DF2": -0.5}}, "charge_with_the_Fermi_level_at_mid_gap": {"HSE06": "+1 or 0", "screened hybrid": "+1 or 0", "r²SCAN+rVV10": "+1 or 0", "rev-vdW-DF2": "+1 or 0"}, "charges_stable_within_the_gap": {"HSE06": [1, 0, -1], "screened hybrid": [1, 0, -1]}, "charge_transition_levels": [{"transition": "(+1/0)", "from_the_vacuum_eV": {"HSE06": -5.62, "screened hybrid": -5.63, "r²SCAN+rVV10": -5.6, "rev-vdW-DF2": -5.66, "r²SCAN+rVV10 with spin–orbit coupling": -5.58}, "above_the_valence_band_eV": {"HSE06": 1.39, "screened hybrid": 1.63, "r²SCAN+rVV10": 1.08, "rev-vdW-DF2": 0.9, "r²SCAN+rVV10 with spin–orbit coupling": 1.02}, "below_the_conduction_band_eV": {"HSE06": 1.3, "screened hybrid": 1.53, "r²SCAN+rVV10": 0.98, "rev-vdW-DF2": 0.86, "r²SCAN+rVV10 with spin–orbit coupling": 1.0}}, {"transition": "(0/-1)", "from_the_vacuum_eV": {"HSE06": -4.79, "screened hybrid": -4.8, "r²SCAN+rVV10": -4.79, "rev-vdW-DF2": -4.92, "r²SCAN+rVV10 with spin–orbit coupling": -4.77}, "above_the_valence_band_eV": {"HSE06": 2.22, "screened hybrid": 2.47, "r²SCAN+rVV10": 1.89, "rev-vdW-DF2": 1.64, "r²SCAN+rVV10 with spin–orbit coupling": 1.83}, "below_the_conduction_band_eV": {"HSE06": 0.46, "screened hybrid": 0.69, "r²SCAN+rVV10": 0.17, "rev-vdW-DF2": 0.12, "r²SCAN+rVV10 with spin–orbit coupling": 0.18}}], "agreement_of_the_methods": "HSE06, r²SCAN+rVV10 and rev-vdW-DF2 agree on the sign of the formation energy from the elements, and span 0.19 eV, or 35% of the largest. HSE06, screened hybrid, r²SCAN+rVV10 and rev-vdW-DF2 agree on its charge at mid-gap, though a level lies close to there. From the vacuum, the 4 functionals' (+1/0) levels span 0.06 eV, or 2% of HSE06's gap. From the vacuum, the 4 functionals' (0/-1) levels span 0.13 eV, or 5% of HSE06's gap.", "states": [{"charge": 1, "method": "HSE06", "net_spin_μB": 0, "structure": "One O lies 0.30 Å inwards from a site of S, with 1 H at 0.97 Å and 3 Pt at 2.23 Å. One H lies 0.66 Å outwards from a site of S, with 1 O at 0.97 Å.", "Bader_charges_e": ["O -1.08", "H +0.61"], "one_electron_levels_in_the_gap_eV": {"HSE06": ["2.18: empty, 50% on S, 41% on Pt, 6% on O"], "r²SCAN+rVV10 with spin–orbit coupling": ["1.46 (×2): empty"]}, "charge_correction_eV": 0.82, "nearest_atoms": ["O 0.00 0.00 0.90", "H 0.00 0.00 1.87", "Pt 0.00 -2.02 -0.04", "Pt -1.75 1.01 -0.04", "Pt 1.75 1.01 -0.04", "S -1.77 -1.02 -1.28", "S 0.00 2.05 -1.28", "S 1.78 -1.02 -1.28", "S 1.74 3.02 1.21", "S -1.74 -3.02 1.21", "S -3.48 0.00 1.21", "S -1.74 3.02 1.21", "S 1.75 -3.02 1.21", "S 3.49 0.00 1.21"]}, {"charge": 0, "method": "HSE06", "net_spin_μB": 1, "structure": "One O lies 0.17 Å inwards and 0.35 Å sideways from a site of S, with 1 H at 0.96 Å and 2 Pt at 2.14 Å. From it, that site's other neighbours are 1 Pt at 2.68 Å. One H lies 0.76 Å outwards and 0.61 Å sideways from a site of S, with 1 O at 0.96 Å.", "largest_moments_μB": ["Pt 0.44", "S 0.33"], "Bader_charges_e": ["O -1.06", "H +0.58"], "one_electron_levels_in_the_gap_eV": {"HSE06": ["0.04: up, filled, 74% on S, 25% on Pt", "1.01: up, filled, 56% on S, 39% on Pt", "0.02: down, filled, 71% on S, 29% on Pt", "0.07: down, filled, 73% on S, 27% on Pt", "2.42: down, empty, 51% on S, 42% on Pt"], "r²SCAN+rVV10 with spin–orbit coupling": ["0.13 (×2): filled", "1.10: filled", "1.70: empty", "1.92: empty"]}, "nearest_atoms": ["O -0.12 0.07 1.07", "H 0.12 -0.07 1.99", "Pt -0.35 -1.78 0.02", "Pt 1.37 1.20 0.02", "Pt -2.22 1.28 -0.07", "S 1.41 -0.81 -1.24", "S 1.40 -2.81 1.25", "S 3.14 0.20 1.25", "S -0.39 2.23 -1.20", "S -2.12 -0.77 -1.20", "S 1.32 3.24 1.25", "S -2.15 -2.76 1.25", "S -2.22 3.28 1.17", "S -3.95 0.28 1.17"], "next_states_found": [{"higher_by_eV": {"HSE06": 0.1}, "net_spin_μB": 1, "structure": "One O lies 0.59 Å sideways from a site of S, with 1 H at 0.97 Å and 2 Pt at 2.13 Å. From it, that site's other neighbours are 1 Pt at 2.98 Å. One H lies 0.33 Å outwards and 0.31 Å sideways from a site of S, with 1 O at 0.97 Å."}, {"higher_by_eV": {"HSE06": 0.21}, "net_spin_μB": 1, "structure": "One O lies 0.30 Å inwards from a site of S, with 1 H at 0.97 Å and 3 Pt at 2.24 and 2.26 (×2) Å. One H lies 0.67 Å outwards from a site of S, with 1 O at 0.97 Å."}]}, {"charge": -1, "method": "HSE06", "net_spin_μB": 0, "structure": "One O lies 0.06 Å inwards and 0.58 Å sideways from a site of S, with 1 H at 0.99 Å and 2 Pt at 2.11 Å. From it, that site's other neighbours are 1 Pt at 2.95 Å. One H lies 0.41 Å sideways from a site of S, with 1 O at 0.99 Å.", "Bader_charges_e": ["O -1.03", "H +0.55"], "one_electron_levels_in_the_gap_eV": {"HSE06": ["0.13: filled, 67% on S, 33% on Pt", "0.23: filled, 64% on S, 36% on Pt", "0.29: filled, 67% on S, 33% on Pt", "1.26: filled, 63% on S, 29% on Pt, 6% on H"], "r²SCAN+rVV10 with spin–orbit coupling": ["0.11 (×2): filled", "0.21 (×2): filled", "0.38 (×2): filled", "1.21 (×2): filled"]}, "charge_correction_eV": 0.8, "nearest_atoms": ["O 0.43 -0.25 1.20", "H -0.43 0.25 1.20", "Pt -1.89 1.09 -0.06", "Pt 0.02 -1.98 0.06", "Pt 1.73 0.97 0.06", "S 1.77 -1.02 -1.21", "S -0.04 1.99 -1.14", "S -1.74 -0.96 -1.14", "S 1.77 -3.03 1.28", "S 3.51 -0.02 1.28", "S -3.64 0.13 1.12", "S -1.93 3.09 1.12", "S 1.65 3.03 1.27", "S -1.80 -2.95 1.27"], "next_states_found": [{"higher_by_eV": {"HSE06": 0.24}, "net_spin_μB": 0, "structure": "One O lies 0.06 Å inwards and 0.50 Å sideways from a site of S, with 1 H at 0.97 Å and 2 Pt at 2.14 Å. From it, that site's other neighbours are 1 Pt at 2.84 Å. One H lies 0.75 Å outwards and 1.00 Å sideways from a site of S, with 1 O at 0.97 Å. Of the host's atoms, these have drawn apart: Pt–S from 2.38 to 2.91 Å."}]}], "lowest_neutral_shapes_of_the_search": [{"method": "r²SCAN+rVV10, roughly, in the small cell", "above_the_lowest_eV": 0.0, "net_spin_μB": 1, "structure": "One O lies 0.23 Å inwards and 0.24 Å sideways from a site of S, with 1 H at 0.97 Å and 2 Pt at 2.18 Å. From it, that site's other neighbours are 1 Pt at 2.54 Å. One H lies 0.72 Å outwards and 0.43 Å sideways from a site of S, with 1 O at 0.97 Å."}, {"method": "r²SCAN+rVV10, roughly, in the small cell", "above_the_lowest_eV": 0.14, "net_spin_μB": 1, "structure": "One O lies 0.05 Å inwards and 0.57 Å sideways from a site of S, with 1 H at 0.98 Å and 2 Pt at 2.15 Å. From it, that site's other neighbours are 1 Pt at 2.95 Å. One H lies 0.26 Å outwards and 0.36 Å sideways from a site of S, with 1 O at 0.98 Å."}], "run_times": ["r²SCAN+rVV10 single point in our DFT code (36 atoms): 13 s on 4 vCPUs (AMD EPYC).", "r²SCAN+rVV10 rough relaxations of the search, up to eight in turn, in our DFT code, 17 runs (37 atoms): 46 to 645 s each on 4 vCPUs (AMD EPYC, Intel Xeon).", "relaxations with a learned potential, and not DFT (37 atoms): 8 s on one shared H100.", "relaxations with the learned potential PET-MAD, and not DFT (37 atoms): 124 s on 16 vCPUs (AMD EPYC).", "r²SCAN+rVV10 single point in our DFT code, 5 runs (75 to 76 atoms): 21 to 70 s each on 16 vCPUs (AMD EPYC, Intel Xeon).", "r²SCAN+rVV10 relaxation in our DFT code, 10 runs (76 atoms): 55 to 266 s each on 16 vCPUs (AMD EPYC, Intel Xeon).", "HSE06 single point in our DFT code (75 atoms): 15 s on one H200.", "HSE06 relaxation in our DFT code, 6 runs (76 atoms): 10 to 21 s each on one H200.", "HSE06 relaxation in our DFT code, 4 runs (76 atoms): 224 to 341 s each on 16 vCPUs (AMD EPYC, Intel Xeon).", "HSE06 search for a lower electronic state in our DFT code, 3 runs (76 atoms): 22 to 32 s each on one H200.", "r²SCAN+rVV10 search for a lower electronic state in our DFT code, 4 runs (76 atoms): 94 to 243 s each on 16 vCPUs (AMD EPYC, Intel Xeon).", "screened hybrid single point in our DFT code (75 atoms): 20 s on one H200.", "screened hybrid single point with a search for a lower electronic state in our DFT code, 3 runs (76 atoms): 26 to 52 s each on one H200.", "rev-vdW-DF2 single point in our DFT code (75 atoms): 38 s on 16 vCPUs (AMD EPYC).", "rev-vdW-DF2 relaxation with a search for a lower electronic state in our DFT code, 3 runs (76 atoms): 51 to 337 s each on 16 vCPUs (Intel Xeon).", "r²SCAN+rVV10 spin–orbit single point in our DFT code (75 atoms): 12 s on one H200.", "r²SCAN+rVV10 spin–orbit single point with a search for a lower electronic state in our DFT code, 3 runs (76 atoms): 13 to 18 s each on one H200.", "HSE06 search for a lower electronic state in our DFT code (76 atoms): 790 s on 32 vCPUs (AMD EPYC 9755)."]}